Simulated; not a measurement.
{"formula": "Cu2ZnSiSe2S2", "space_group": "C2", "property": "point defect", "of": {"defect": "Se vacancy"}, "method": {"name": "DD-RSH-CAM supercell at one k-point, with the atoms held where r²SCAN left them after a search in PBEsol, and corrected for its size", "program": "VASP 6.6.1, with our DFT code for the band gap and the permittivities, and pydefect 0.10.1 for the correction", "known_error": "Seven anion vacancies' levels were 0.2 eV from measured ones on average."}, "notes": ["Charges from +2 to −4 were calculated, in a supercell of 48 atoms whose images lie 10.1 Å apart. There, at one mean-value k-point, away from Γ, VASP relaxed 22 defect structures with PBEsol, and then, with r²SCAN, the best at each charge that the defect held. A relaxation stops, often at its first step in the second functional, once it is predicted to gain under 4 meV more in the first or 8 meV in the second, and that gain is counted. One that runs out of steps may have up to 50 meV left. The size correction (after Kumagai and Oba) uses a static permittivity of 9.2 to 10.2 by axis.", "Only the nearest neighbours are listed, so longer bonds may be left out.", "The remaining notes are on the crystal's structure and ground state.", "r²SCAN puts Cu's and Ag's filled d levels too high, so such a compound's gap is typically 0.6 to 1.1 eV too narrow, and can close."], "caution": "Some of these results are doubtful; see the notes after them.", "values": {"host_band_gap_eV": 2.62, "stable_charges": [2, 0, -1, -2], "transition_levels": [{"charges": "+2/0", "above_valence_band_eV": 0.63, "below_conduction_band_eV": 1.99}, {"charges": "0/-1", "above_valence_band_eV": 1.64, "below_conduction_band_eV": 0.98}, {"charges": "-1/-2", "above_valence_band_eV": 2.24, "below_conduction_band_eV": 0.38}]}, "structure": {"cell": {"a": 12.006, "b": 5.363, "c": 5.373, "beta": 116.04}, "sites": [["Cu", "4c", 0.2502, 0, 0.2811], ["Zn", "2a", 0, 0.4911, 0], ["Si", "2b", 0, 0.0148, 0.5], ["Se", "4c", 0.1277, 0.7682, 0.8631], ["S", "4c", 0.1204, 0.2381, 0.3859]], "relaxed_in": "r²SCAN", "starting_structure": "a calculated one from the Open Quantum Materials Database"}, "ground_state": {"method": "r²SCAN", "program": "our DFT code", "energy_above_hull_meV_per_atom": 10, "magnetic_order": "none"}, "notes_on_the_results": {"notes": ["VASP then ran DD-RSH-CAM on seven of the defect's structures and on the perfect cell, with the atoms held. Those are the states that were stable in r²SCAN or might become so, and the hybrid hasn't tested any other charge. The valence-band top is the perfect cell's highest level, moved by r²SCAN's step from its k-point to the true top, and the gap of 2.6 eV is DD-RSH-CAM's by our DFT code. DD-RSH-CAM's share of exact exchange falls from 100% at short range to 13% at long range, which is the inverse of the crystal's electronic permittivity, and is half way between at 0.4 Å. In our tests DD-RSH-CAM gives Cu₂O its measured gap, but makes those of CuCl, CuBr and CuI 0.5 to 0.8 eV too wide.", "As the Fermi level rises through the gap, the defect's charge goes from +2 to 0, then −1, then −2. (+2/0) lies 0.63 eV above the valence-band top and 1.99 eV below the conduction-band bottom. It takes more than one electron at once (negative U), and there the charge +1 lies 0.36 eV higher. (0/−1) lies 1.64 eV above the valence-band top and 0.98 eV below the conduction-band bottom. (−1/−2) lies 2.24 eV above the valence-band top and 0.38 eV below the conduction-band bottom.", "Counting from the valence-band top, the study from r²SCAN's energies, in HSE06's gap of 2.1 eV, has (+2/0) at 0.29 eV; (0/−1) at 1.16 eV; (−1/−2) at 1.70 eV. That puts (+2/0) 1.76 eV, (0/−1) 0.90 eV and (−1/−2) 0.36 eV below HSE06's conduction-band bottom.", "At a charge of +2, its nearest Si (at first 2.30 Å away) moves about 0.9 Å outwards, its 2 nearest Cu (at first 2.42 Å away) move about 0.55 Å outwards, and its nearest Zn (at first 2.47 Å away) moves about 0.55 Å outwards. At a charge of 0, one Cu atom nearby moves 1.1 Å towards the site, and then has 1 Cu at 2.46 Å, 2 S at 2.47 to 2.87 Å, 1 Si at 2.67 Å, 1 Zn at 2.71 Å and 1 Se at 2.71 Å, while one other Cu atom moves 1.1 Å towards the site. At a charge of −1, with one unpaired electron and 61% of the atoms' spin on one Zn, two Cu and one Si, one Cu atom nearby moves 1.5 Å towards the site, and then has 1 Si at 2.37 Å, 1 Cu at 2.44 Å, 1 S at 2.45 Å and 1 Zn at 2.52 Å, while one other Cu atom moves 1.1 Å towards the site. At a charge of −2, one Cu atom nearby moves 1.6 Å towards the site, and then has 1 Cu at 2.35 Å, 1 S at 2.37 Å, 1 Si at 2.40 Å and 1 Zn at 2.43 Å, while one other Cu atom moves 1.5 Å towards the site.", "At a charge of −2, DD-RSH-CAM leaves a force of 1.0 eV/Å, net of any in the perfect cell, on an atom, so that state might gain up to some tenths of an eV by relaxing."]}, "run_times": {"this_property": ["Our DFT code, r²SCAN DFPT permittivity and Born charges with their ground state (8 atoms, 128 k-points, further k-points of its own for the field's response): 56 s on 16 vCPUs (AMD EPYC).", "Our DFT code, RPA@r²SCAN dielectric matrix at one q-point with its ground state (8 atoms, 4 k-points, 648 empty bands, 150 eV screening cutoff): 11 s on 16 vCPUs (AMD EPYC).", "Our DFT code, DD-RSH-CAM single point (8 atoms, 5×5×5 k-mesh): 87 s on 16 vCPUs (AMD EPYC).", "Our DFT code, DD-RSH-CAM's screened stand-in single point with band energies (8 atoms, 5×5×5 k-mesh, bands at 2 k-points): 2.6 min on 16 vCPUs (AMD EPYC).", "Our DFT code, r²SCAN single point (8 atoms, 60 k-points): 18 s on 4 vCPUs (AMD EPYC 7R13).", "Our DFT code, HSE06 single point with band energies (8 atoms, 5×5×5 k-mesh, bands at 2 k-points): 68 s on 16 vCPUs (AMD EPYC).", "Our DFT code, r²SCAN single point with band energies (8 atoms, 128 k-points, bands at 4 k-points): 18 s on 4 vCPUs (Intel Xeon 6975P-C).", "Our DFT code, r²SCAN DFPT Γ-point phonons, permittivity and Born charges with their ground state (8 atoms, 128 k-points, further k-points of its own for the field's response): 6 s on one H100 GPU.", "pydefect, finite-size charge corrections, 30 runs: 2 to 3 s each on 4 vCPUs, summing to 68 s.", "Its runs, timed or not, include those on the perfect crystal, and the semilocal search for the defect's structures."]}}